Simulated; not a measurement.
{"material": "amorphous ZnSnO₃", "defect": "H in place of O", "method": "These results are calculated by density functional theory, in the hybrid HSE06 unless a key names another functional. The film is modelled by 6 periodic cells, with no surface, which were chosen from 8 for a low energy and a wide gap. First the learned potential PET-MAD-S 1.6 quenched them from the melt at about 60 K/ps, with springs to keep hot anions from pairing. r²SCAN then aged each by keeping whichever of over 100 local disturbances lowered it, and r²SCAN+rVV10 relaxed it to zero stress. Plain r²SCAN then relaxed its atoms once more. Each site is a random O atom of a cell. The film only relaxes about the defect, and isn't melted or annealed with it, so an impurity that was there during growth may be bonded otherwise. Our plane-wave PAW DFT code relaxed each charge at fixed volume and spin, first in r²SCAN (500 eV) from distorted starts and from the neighbouring charges' structures, and then in HSE06 (450 eV) from the best of those, at the k-point (¼, ¼, ¼), with Γ too for the band edges. Spin–orbit coupling and zero-point motion are left out. Charged cells have Kumagai and Oba's correction, and vertical levels that of Gake et al., both in our own code, with the film's dielectric constants from perturbation theory in r²SCAN, at Γ in one to three of its cells.", "known_error": "In our tests, mostly on vacancies, H and main-group guests in oxides and nitrides, a site's thermodynamic level in HSE06 moved by 0.05 eV in VASP at the same structures (root mean square), by 0.2 in a cell four times as large, and by 0.2 with 60% more starts, which moved a mean of six sites by 0.1. Most hardly moved, and a few by 1 eV or more. Those starts moved HSE06's vertical levels by 0.4 eV, and formation energies in both HSE06 and r²SCAN by 0.2, apart from two sites in Si₃N₄. Where we compared them, HSE06's gaps of such cells lay from about 1.5 eV under measured ones (SiO₂ and AlN) to about 1 over (Nb₂O₅), so whether a level near an edge is in a real film's gap isn't settled.", "check_against_measurements": "In HSE06, eleven vertical levels in amorphous oxides were 0.9 eV from measured absorption, photoemission and detrapping energies (root mean square), which misses our bar of 0.6, though an absorption also has the attraction that these leave out. The error in a change was 1.2 eV, against 2.1 for predicting none. HSE06's thermodynamic levels in two silicate glasses failed against redox potentials in melts: under 80% of pairs were in order, and changes were worse than predicting none. A melt compensates each charge and these cells don't, and the errors follow the defect's charge, by about 1 eV for each unit.", "warnings": [], "definitions": "A level is the Fermi level at which two relaxed charges are equal in energy, whatever barrier lies between them. A vertical level keeps the atoms of its first charge, and has no attraction between electron and hole. Each method's edges are its own highest filled and lowest empty levels of the same cell with nothing added. They can be tail states, and they and the film's own traps can lie on the miscoordinated atoms that a fast quench leaves. U is the level at which a charge gains an electron less that at which it loses one. It is given only at sites where every carrier is on or beside the defect, so its mean needn't be the difference of the mean levels. A carrier counts as spread if under about half of it lies in a sphere of 15 atoms' volume. So small a cell can't hold a shallow, hydrogen-like state. A state with no unpaired electron is spin-restricted. Each method has its own state of each charge, which is the lowest that it found, except that one with a spread carrier has to be 0.7 eV lower to count, and one with a carrier trapped elsewhere 0.5 eV. Charges that weren't tried can be lower, as the film itself can trap further carriers. A bond is any contact within 0.45 Å of the covalent radii's sum that no third atom bridges at over 80°. Formation energies have the Fermi level at the method's own valence edge, and exchange atoms with H₂ molecules and O₂ molecules. They leave out what the glass itself gained, where undoing the defect shows a gain. An atom's spin or share is that in its Voronoi cell.", "charges_tried": ["+1", "0", "−1"], "site": "5 of 6", "place_angstrom": [9.08, 0.14, 7.23], "bonds_of_the_O_that_was_there_in_r2scan": "Sn at 2.06, Zn at 2.08, Sn at 2.08 Å", "the_host_cells_atoms_by_number_of_bonds_in_r2scan": {"O": {"3": 44, "4": 19}, "Sn": {"5": 6, "6": 15}, "Zn": {"3": 1, "4": 15, "5": 5}}, "structure_before_relaxing_made_from_the_r2scan_host": {"lattice_angstrom": [[10.829, -0.054, -0.116], [-0.051, 10.991, 0.168], [-0.115, 0.17, 10.831]], "positions_angstrom": {"O1": [5.59, 1.34, 6.99], "O2": [10.02, 7.13, 3.83], "O3": [5.53, 1.42, 10.45], "O4": [0.97, 8.15, 5.74], "O5": [3.1, 6.61, 8.19], "O6": [7.96, 2.64, 5.92], "O7": [8.58, 5.85, 9.74], "O8": [3.0, 1.12, 8.79], "O9": [9.78, 3.94, 2.46], "O10": [4.75, 8.95, 3.37], "O11": [2.29, 5.01, 5.63], "O12": [2.45, 0.02, 1.31], "O13": [3.14, 5.42, 10.56], "O14": [0.18, 4.65, 10.52], "O15": [4.3, 9.68, 7.27], "O16": [6.32, 9.38, 0.71], "O17": [3.99, 10.98, 5.03], "O18": [1.65, 11.0, 6.86], "O19": [8.86, 8.48, 10.56], "O20": [10.04, 9.82, 4.89], "O21": [0.06, 1.63, 1.02], "O22": [8.53, 11.06, 10.57], "O23": [6.7, 10.26, 5.08], "O24": [7.37, 0.75, 2.51], "O25": [5.36, 3.75, 1.13], "O26": [0.18, 2.15, 6.53], "O27": [10.34, 6.23, 1.42], "O28": [4.1, 4.98, 3.24], "O29": [10.47, 1.85, 9.08], "O30": [9.43, 8.11, 7.89], "O31": [7.02, 9.9, 8.58], "O32": [8.67, 6.55, 5.96], "O33": [-0.08, 9.27, 1.86], "O34": [9.76, 4.13, 7.56], "O35": [1.73, 3.93, 8.41], "O36": [1.72, 7.09, 3.13], "O37": [7.68, 6.02, 1.39], "O38": [1.74, 1.89, 4.02], "O39": [0.34, 10.25, 9.75], "O40": [8.08, 3.14, 0.38], "O41": [8.03, 9.15, 2.89], "O42": [6.97, 3.7, 3.3], "O43": [9.81, 1.39, 3.95], "O44": [5.64, 7.29, 9.68], "O45": [4.26, 2.4, 3.42], "O46": [1.15, 7.55, 10.08], "O47": [1.65, 4.16, 2.46], "O48": [5.39, 4.43, 5.74], "O49": [2.81, 2.67, 11.07], "O50": [6.69, 6.54, 3.9], "O51": [7.55, 2.42, 8.59], "O52": [7.12, 5.17, 7.52], "O53": [5.1, 3.88, 8.73], "O54": [4.78, 6.73, 1.62], "O55": [3.26, 2.58, 6.41], "O56": [4.83, 0.5, 1.97], "O57": [1.57, 10.34, 3.98], "O58": [0.53, 6.11, 7.54], "O59": [10.59, 4.4, 4.78], "O60": [3.67, 9.74, 10.33], "O61": [3.77, 7.46, 5.21], "O62": [6.07, 7.85, 6.53], "Sn63": [9.12, 9.78, 8.98], "Sn64": [6.37, 3.23, 7.13], "Sn65": [3.69, 0.75, 10.75], "Sn66": [3.3, 4.15, 1.37], "Sn67": [0.3, 5.53, 3.24], "Sn68": [3.69, 3.75, 4.83], "Sn69": [9.11, 6.01, 7.84], "Sn70": [0.68, 4.13, 6.64], "Sn71": [3.1, 0.59, 3.19], "Sn72": [9.31, 4.73, 0.6], "Sn73": [6.05, 5.35, 2.4], "Sn74": [2.3, 6.93, 6.41], "Sn75": [0.51, 0.6, 5.14], "Sn76": [6.04, 2.21, 2.37], "Sn77": [6.69, 6.14, 5.83], "Sn78": [0.55, 8.67, 3.74], "Sn79": [3.68, 0.59, 6.79], "Sn80": [4.95, 9.14, 5.39], "Sn81": [1.51, 5.75, 9.39], "Sn82": [6.21, 10.0, 2.59], "Sn83": [9.23, 2.17, 7.5], "Zn84": [6.58, 10.94, 10.15], "Zn85": [8.8, 9.61, 1.2], "Zn86": [7.02, 11.01, 6.89], "Zn87": [3.4, 3.05, 8.45], "Zn88": [4.63, 5.74, 9.18], "Zn89": [8.48, 10.83, 4.2], "Zn90": [3.67, 7.14, 3.21], "Zn91": [6.38, 3.17, 10.1], "Zn92": [0.3, 2.49, 2.72], "Zn93": [9.81, 8.19, 5.99], "Zn94": [5.59, 8.6, 8.3], "Zn95": [10.76, 7.73, 0.39], "Zn96": [8.34, 7.21, 2.96], "Zn97": [9.13, 1.87, 10.69], "Zn98": [0.98, 0.76, 8.34], "Zn99": [8.88, 3.23, 4.21], "Zn100": [0.57, 10.82, 0.89], "Zn101": [7.39, 7.23, 10.49], "Zn102": [1.99, 9.17, 9.72], "Zn103": [4.83, 8.13, 0.33], "Zn104": [0.9, 2.86, 10.41], "H105": [9.08, 0.14, 7.23]}}, "gap_in_hse06_ev": 2.44, "gap_in_r2scan_ev": 1.25, "levels": [{"charges": "+1/0", "above_valence_edge_in_hse06_ev": 3.05, "below_conduction_edge_in_hse06_ev": -0.61, "above_valence_edge_in_r2scan_ev": 2.09, "notes_on_hse06": ["Here it lies above the conduction edge, so charge 0 is at best metastable.", "Here the spin changes on the atoms beside the H, and hardly on the H itself."]}, {"charges": "0/−1", "above_valence_edge_in_hse06_ev": 1.88, "below_conduction_edge_in_hse06_ev": 0.55, "above_valence_edge_in_r2scan_ev": 1.08, "notes_on_hse06": ["Here neither charge is the lowest anywhere in the gap.", "Here a carrier lies mainly on the film's atoms beyond the defect's first neighbours at charge −1, in a trap that the film has anyway or that the defect made."]}, {"charges": "+1/−1", "above_valence_edge_in_hse06_ev": 2.47, "below_conduction_edge_in_hse06_ev": -0.03, "above_valence_edge_in_r2scan_ev": 1.59, "notes_on_hse06": ["Here it lies above the conduction edge, so charge −1 is at best metastable.", "Here a carrier lies mainly on the film's atoms beyond the defect's first neighbours at charge −1, in a trap that the film has anyway or that the defect made."]}], "vertical_levels": [{"from_charge": "0", "to_charge": "+1", "above_valence_edge_in_hse06_ev": 0.76, "below_conduction_edge_in_hse06_ev": 1.68}, {"from_charge": "0", "to_charge": "−1", "above_valence_edge_in_hse06_ev": 3.06, "below_conduction_edge_in_hse06_ev": -0.62, "notes_on_hse06": ["Here it lies within the conduction band."]}], "states_in_hse06": [{"charge": "+1", "unpaired_electrons": 0, "lowest_of_the_charges_tried_at_fermi_levels": "throughout the gap", "formation_energy_in_hse06_ev": 0.99, "formation_energy_in_r2scan_ev": 2.1, "correction_included_in_hse06_ev": 0.08, "bonds_of_the_added_H": "Sn at 1.91, Sn at 2.14 Å", "unpaired_electrons_tried_in_either_method": [0], "starts": {"HSE06": 1, "r²SCAN": 8}, "largest_force_ev_per_angstrom": 0.034, "relaxed_positions_of_atoms_that_moved_over_0.15_angstrom": {"O1": [5.44, 1.5, 6.95], "O15": [4.48, 9.84, 7.26], "O31": [7.14, 10.02, 8.48], "O55": [3.11, 2.62, 6.38], "Zn86": [6.67, 11.07, 6.89], "H105": [9.36, 0.09, 7.52]}}, {"charge": "0", "unpaired_electrons": 1, "carriers": "on or beside the defect", "formation_energy_in_hse06_ev": 4.04, "formation_energy_in_r2scan_ev": 4.2, "bonds_of_the_added_H": "Zn at 1.82, Sn at 1.87 Å", "atoms_with_most_spin": [{"atom": "Sn63", "spin": 0.43, "from_the_added_atom_angstrom": 2.7, "bonds": "O at 2.02, O at 2.02, O at 2.06, O at 2.11 Å"}, {"atom": "O30", "spin": 0.12, "from_the_added_atom_angstrom": 3.6, "bonds": "Zn at 1.99, Sn at 2.02, Sn at 2.07 Å"}, {"atom": "O22", "spin": 0.12, "from_the_added_atom_angstrom": 3.5, "bonds": "Zn at 1.88, Zn at 1.96, Zn at 2.00, Sn at 2.11 Å"}], "other_minima": [{"uncorrected_energy_over_this_in_hse06_ev": 0.23, "unpaired_electrons": 1, "carriers": "some trapped elsewhere in the film"}], "unpaired_electrons_tried_in_either_method": [1], "starts": {"HSE06": 2, "r²SCAN": 11}, "largest_force_ev_per_angstrom": 0.024, "relaxed_positions_of_atoms_that_moved_over_0.15_angstrom": {"O1": [5.6, 1.43, 6.87], "O3": [5.5, 1.42, 10.73], "O6": [7.95, 2.81, 5.9], "O7": [8.53, 5.68, 9.75], "O8": [3.26, 1.26, 8.65], "O12": [2.85, -0.07, 1.49], "O13": [3.05, 5.32, 10.65], "O16": [6.46, 9.43, 0.88], "O24": [7.74, 0.61, 2.24], "O29": [10.36, 1.68, 9.03], "O30": [9.23, 7.97, 7.88], "O39": [1.5, 10.75, 10.19], "O40": [7.99, 2.96, 0.44], "O41": [8.1, 9.07, 2.99], "O42": [6.93, 3.55, 3.18], "O45": [3.9, 2.66, 3.09], "O56": [5.19, 0.66, 2.51], "O60": [4.02, 9.74, 10.22], "Sn63": [8.98, 9.62, 9.02], "Sn65": [3.51, 0.68, 10.57], "Sn66": [3.32, 3.93, 1.44], "Sn71": [3.22, 0.72, 3.25], "Sn76": [6.46, 2.12, 1.87], "Sn82": [6.32, 10.03, 2.78], "Zn86": [6.92, 11.09, 6.77], "Zn87": [3.4, 3.18, 8.29], "Zn88": [4.56, 5.77, 9.36], "Zn89": [8.62, 10.81, 4.11], "Zn97": [9.18, 1.72, 10.79], "Zn100": [0.87, 10.83, 1.2], "Zn102": [2.32, 9.0, 9.85], "Zn103": [5.06, 8.18, 0.43], "H105": [8.74, 0.44, 6.92]}}, {"charge": "−1", "unpaired_electrons": 0, "carriers": "some trapped elsewhere in the film", "formation_energy_in_hse06_ev": 5.92, "formation_energy_in_r2scan_ev": 5.28, "correction_included_in_hse06_ev": 0.06, "bonds_of_the_added_H": "Zn at 1.77, Sn at 1.86 Å", "shortest_new_or_shortened_unbridged_contacts_between_the_films_cations": ["Sn63–Zn98 at 2.70 Å"], "trapped_pairs": [{"what": "a pair of electrons", "mainly_on": [{"atom": "Sn63", "share": 0.27, "from_the_added_atom_angstrom": 2.8, "bonds": "O at 2.06, O at 2.08, O at 2.12, O at 2.21, Zn at 2.70 Å"}, {"atom": "Zn98", "share": 0.13, "from_the_added_atom_angstrom": 3.1, "bonds": "O at 1.94, O at 1.98, O at 2.03, Sn at 2.70 Å"}, {"atom": "O22", "share": 0.1, "from_the_added_atom_angstrom": 3.7, "bonds": "Zn at 1.87, Zn at 1.93, Zn at 1.96, Sn at 2.21 Å"}, {"atom": "O30", "share": 0.1, "from_the_added_atom_angstrom": 3.8, "bonds": "Zn at 1.99, Sn at 2.00, Sn at 2.08 Å"}]}], "unpaired_electrons_tried_in_either_method": [0, 2], "starts": {"HSE06": 1, "r²SCAN": 27}, "largest_force_ev_per_angstrom": 0.037, "relaxed_positions_of_atoms_that_moved_over_0.15_angstrom": {"O1": [5.6, 1.42, 6.73], "O3": [5.54, 1.41, 10.79], "O6": [7.94, 2.94, 5.89], "O7": [8.47, 5.63, 9.76], "O8": [3.55, 1.26, 8.68], "O12": [2.85, -0.06, 1.5], "O13": [3.05, 5.33, 10.64], "O16": [6.46, 9.42, 0.9], "O20": [10.07, 9.83, 5.05], "O24": [7.72, 0.61, 2.29], "O29": [10.31, 1.72, 9.02], "O30": [9.16, 7.87, 7.86], "O31": [7.1, 10.02, 8.5], "O32": [8.64, 6.34, 5.86], "O39": [1.55, 10.79, 10.18], "O40": [7.99, 2.96, 0.44], "O41": [8.12, 9.06, 2.98], "O42": [6.91, 3.54, 3.16], "O45": [3.88, 2.65, 3.06], "O49": [2.72, 2.56, 10.98], "O52": [6.98, 5.23, 7.51], "O56": [5.19, 0.64, 2.56], "O60": [4.03, 9.73, 10.25], "Sn65": [3.53, 0.68, 10.57], "Sn66": [3.3, 3.93, 1.41], "Sn69": [8.91, 5.88, 7.83], "Sn71": [3.22, 0.71, 3.27], "Sn76": [6.45, 2.1, 1.87], "Sn82": [6.33, 10.01, 2.8], "Zn86": [6.93, 11.07, 6.77], "Zn87": [3.38, 3.15, 8.32], "Zn88": [4.58, 5.77, 9.33], "Zn89": [8.64, 10.8, 4.09], "Zn93": [9.81, 8.0, 5.99], "Zn97": [9.18, 1.72, 10.78], "Zn98": [0.56, 0.21, 8.43], "Zn100": [0.88, 10.84, 1.19], "Zn102": [2.34, 9.0, 9.86], "Zn103": [5.07, 8.16, 0.43], "Zn104": [0.85, 2.78, 10.24], "H105": [8.68, 0.55, 6.78]}}]}